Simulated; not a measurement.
{"formula": "Na2MnN2", "space_group": "Ibam", "property": "altermagnetism and spin splitting", "method": {"name": "r²SCAN", "program": "dft", "known_error": "Its classing of a given order agreed with a second analysis for all 137 antiferromagnets in our tests, so it is as sure as the calculated order and structure."}, "notes": ["The remaining notes are on the crystal's structure and ground state.", "r²SCAN can choose the wrong magnetic order, or give one to a crystal that really has none."], "caution": "The crystal's structure or ground state is in some doubt; see the notes after the results.", "structure": {"cell": {"a": 5.477, "b": 9.533, "c": 4.973}, "sites": [["Na", "8j", 0.1201, 0.3431, 0], ["Mn", "4a", 0, 0, 0.25], ["N", "8j", 0.1819, 0.096, 0]], "relaxed_in": "r²SCAN", "starting_structure": "a calculated one from the Alexandria database"}, "values": {"is_altermagnet": false, "largest_spin_moment_within_a_sphere_μB": 1.7}, "ground_state": {"method": "r²SCAN", "program": "dft", "energy_above_hull_meV_per_atom": 0, "magnetic_order": "antiferromagnetic"}, "notes_on_the_results": {"notes": ["In the calculated order, spins are opposed in all of the Mn–Mn pairs at 2.49 Å. The real crystal's pattern can be another.", "It isn't an altermagnet, since a translation takes one spin's atoms to the other's, which makes the two spins' bands the same at every k-point. None of the orders that were searched is one.", "The remaining notes are on the crystal's structure and ground state.", "Without a U, the gap in r²SCAN of a compound with moments on an open d shell can be several times too narrow."]}}